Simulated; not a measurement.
{"series": "Core levels of the products of the adsorption of PH3 on bare silicides and aluminides", "what_changes": "the compound", "about": "These values are gathered from the members' own records, and the series may have further members that aren't given here. A pair of members is compared in the methods that have both. The methods disagree on it if two put it in opposite orders, each by more than any stated margin, and it's otherwise too close to tell if one is within that margin. Signs are counted likewise. A percentage is null where the mean size is within the margin. Agreement between methods doesn't show that they're right.", "quantities": [{"quantity": "P 2p3/2 binding energy from the Fermi level, in eV", "methods_and_checks": ["Plane-wave PAW DFT in VASP 6.6.1, as the difference of total energies with and without a core hole, corrected on a surface for the hole's periodic images. Each functional takes the same structure, which r²SCAN+rVV10 in our DFT code relaxed, mostly from a learned potential's proposal. Each element's binding energies are tied to one measured line, so the functionals' agreement on their size shows little, and it's their changes between members that test them. The runs have a frozen core, and on our test molecules r²SCAN's 2p shifts of Al, Si, P and S were on average 6 to 7% larger than all-electron PySCF's, by up to 0.6 eV, and some metals' were off by as large a share or more. A small shift whose initial- and final-state parts nearly cancel can be off by a larger one. A member with unlike atoms of an element gives the sort that its note names. Unless the quantity names an element, that atom can be of another element from one member to the next, as the one that binds comes first. Outside metals each face has its own zero, its vacuum level, so a change of binding energy between faces includes that of their potentials, and spectra wouldn't show it as it stands. Members can differ in their site and coverage, and their own records have the known errors."], "members": [{"member": "bare C54-TiSi₂(001)", "note": "2p3/2 of P in PH2, bonded to 2 H, and to Si and Ti of the surface; its sort is unchecked against measurements", "r²SCAN": 129.81, "RPBE": 129.81, "PBEsol": 129.83}, {"member": "bare NiSi(010), in the setting Pnma, whose b is the shortest axis", "note": "2p3/2 of P in PH2, bonded to 2 H, and to 2 Si of the surface; its sort is unchecked against measurements", "r²SCAN": 130.32, "RPBE": 130.28, "PBEsol": 130.28}, {"member": "bare RuAl(110)", "note": "2p3/2 of P in HP, bonded to H, and to 2 Ru of the surface; its sort is unchecked against measurements", "r²SCAN": 129.06, "RPBE": 129.1, "PBEsol": 129.17}], "agreement": {"margin": 0.1, "all methods": {"on_each_member's_sign": {"agree": 3, "disagree": 0}, "on_each_pair's_order": {"agree": 3, "disagree": 0}}, "RPBE against r²SCAN": {"on_each_member's_sign": {"agree": 3, "disagree": 0}, "on_each_pair's_order": {"agree": 3, "disagree": 0}, "mean_difference": 0.0, "mean_absolute_difference_as_percent_of_the_mean_size": 0.0, "mean_absolute_difference_in_changes_between_members_as_percent_of_their_mean_size": 6.3}, "PBEsol against r²SCAN": {"on_each_member's_sign": {"agree": 3, "disagree": 0}, "on_each_pair's_order": {"agree": 3, "disagree": 0}, "mean_difference": 0.03, "mean_absolute_difference_as_percent_of_the_mean_size": 0.0, "mean_absolute_difference_in_changes_between_members_as_percent_of_their_mean_size": 11.9}}}, {"quantity": "shift from free PH3's P bonded to 3 H, in eV", "methods_and_checks": ["Plane-wave PAW DFT in VASP 6.6.1, as the difference of total energies with and without a core hole, corrected on a surface for the hole's periodic images. Each functional takes the same structure, which r²SCAN+rVV10 in our DFT code relaxed, mostly from a learned potential's proposal. Each element's binding energies are tied to one measured line, so the functionals' agreement on their size shows little, and it's their changes between members that test them. The runs have a frozen core, and on our test molecules r²SCAN's 2p shifts of Al, Si, P and S were on average 6 to 7% larger than all-electron PySCF's, by up to 0.6 eV, and some metals' were off by as large a share or more. A small shift whose initial- and final-state parts nearly cancel can be off by a larger one. A member with unlike atoms of an element gives the sort that its note names. Unless the quantity names an element, that atom can be of another element from one member to the next, as the one that binds comes first. Outside metals each face has its own zero, its vacuum level, so a change of binding energy between faces includes that of their potentials, and spectra wouldn't show it as it stands. Members can differ in their site and coverage, and their own records have the known errors."], "members": [{"member": "bare C54-TiSi₂(001)", "note": "2p3/2 of P in PH2, bonded to 2 H, and to Si and Ti of the surface; counted from free PH3's P bonded to 3 H; its sort is unchecked against measurements", "r²SCAN": -3.47, "RPBE": -3.57, "PBEsol": -3.36}, {"member": "bare NiSi(010), in the setting Pnma, whose b is the shortest axis", "note": "2p3/2 of P in PH2, bonded to 2 H, and to 2 Si of the surface; counted from free PH3's P bonded to 3 H; its sort is unchecked against measurements", "r²SCAN": -2.0, "RPBE": -2.22, "PBEsol": -2.03}, {"member": "bare RuAl(110)", "note": "2p3/2 of P in HP, bonded to H, and to 2 Ru of the surface; counted from free PH3's P bonded to 3 H; its sort is unchecked against measurements", "r²SCAN": -3.24, "RPBE": -3.36, "PBEsol": -3.07}], "agreement": {"margin": 0.1, "all methods": {"on_each_member's_sign": {"agree": 3, "disagree": 0}, "on_each_pair's_order": {"agree": 3, "disagree": 0}}, "RPBE against r²SCAN": {"on_each_member's_sign": {"agree": 3, "disagree": 0}, "on_each_pair's_order": {"agree": 3, "disagree": 0}, "mean_difference": -0.147, "mean_absolute_difference_as_percent_of_the_mean_size": 5.1, "mean_absolute_difference_in_changes_between_members_as_percent_of_their_mean_size": 8.2}, "PBEsol against r²SCAN": {"on_each_member's_sign": {"agree": 3, "disagree": 0}, "on_each_pair's_order": {"agree": 3, "disagree": 0}, "mean_difference": 0.0833, "mean_absolute_difference_as_percent_of_the_mean_size": 3.6, "mean_absolute_difference_in_changes_between_members_as_percent_of_their_mean_size": 13.6}}}, {"quantity": "shift from the substrate's own line, of a surface atom that the species has changed, in eV", "methods_and_checks": ["Plane-wave PAW DFT in VASP 6.6.1, as the difference of total energies with and without a core hole, corrected on a surface for the hole's periodic images. Each functional takes the same structure, which r²SCAN+rVV10 in our DFT code relaxed, mostly from a learned potential's proposal. Each element's binding energies are tied to one measured line, so the functionals' agreement on their size shows little, and it's their changes between members that test them. The runs have a frozen core, and on our test molecules r²SCAN's 2p shifts of Al, Si, P and S were on average 6 to 7% larger than all-electron PySCF's, by up to 0.6 eV, and some metals' were off by as large a share or more. A small shift whose initial- and final-state parts nearly cancel can be off by a larger one. A member with unlike atoms of an element gives the sort that its note names. Unless the quantity names an element, that atom can be of another element from one member to the next, as the one that binds comes first. Outside metals each face has its own zero, its vacuum level, so a change of binding energy between faces includes that of their potentials, and spectra wouldn't show it as it stands. Members can differ in their site and coverage, and their own records have the known errors."], "members": [{"member": "bare C54-TiSi₂(001)", "note": "2p3/2 of surface Ti bonded to H and 8 Si, and to P of the species; its sort is unchecked against measurements", "r²SCAN": 0.5, "RPBE": 0.46, "PBEsol": 0.45}, {"member": "bare NiSi(010), in the setting Pnma, whose b is the shortest axis", "note": "2p3/2 of surface Si bonded to 4 Ni and Si, and to P of the species; its sort is unchecked against measurements", "r²SCAN": -0.09, "RPBE": -0.11, "PBEsol": -0.08}, {"member": "bare RuAl(110)", "note": "3d5/2 of surface Ru bonded to H, 6 Al and 4 Ru, and to P of the species; its sort is unchecked against measurements", "r²SCAN": 0.56, "RPBE": 0.52, "PBEsol": 0.49}], "agreement": {"margin": 0.1, "all methods": {"on_each_member's_sign": {"agree": 2, "disagree": 0, "too_close_to_tell": 1}, "on_each_pair's_order": {"agree": 2, "disagree": 0, "too_close_to_tell": 1}}, "RPBE against r²SCAN": {"on_each_member's_sign": {"agree": 2, "disagree": 0, "too_close_to_tell": 1}, "on_each_pair's_order": {"agree": 2, "disagree": 0, "too_close_to_tell": 1}, "mean_difference": -0.0333, "mean_absolute_difference_as_percent_of_the_mean_size": 8.7, "mean_absolute_difference_in_changes_between_members_as_percent_of_their_mean_size": 3.1}, "PBEsol against r²SCAN": {"on_each_member's_sign": {"agree": 2, "disagree": 0, "too_close_to_tell": 1}, "on_each_pair's_order": {"agree": 2, "disagree": 0, "too_close_to_tell": 1}, "mean_difference": -0.0367, "mean_absolute_difference_as_percent_of_the_mean_size": 11.3, "mean_absolute_difference_in_changes_between_members_as_percent_of_their_mean_size": 12.3}}}]}